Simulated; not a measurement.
{"formula": "HfNiCuAl", "space_group": "F-43m", "property": "optical response and colour of a metal", "method": {"name": "r²SCAN", "program": "dft", "known_error": "In our tests on 21 metals, its reflectance near 633 nm missed the measured one by 4 percentage points in the median, but by 19 to 28 in copper, TiN and AuAl₂, and in an earlier test by 38 in VN."}, "notes": ["The spectrum is that of independent particles, without local fields or spin–orbit coupling. The free electrons' damping isn't calculated, but taken as 0.1 eV. The transitions between bands are smeared by 0.1 eV, and their lifetimes, which would smooth peaks and dips, are left out.", "A reflectance is a flat surface's at normal incidence, and the colour is that of its mirror reflection in daylight. They and ε are means over polarisations. The film is free-standing and has that mean ε, and the sunlight is AM1.5G. The sphere is far smaller than the wavelength, and a value for a range is a mean over photon energy. The dip is the lowest clear local minimum from 390 to 750 nm, and its place is only rough.", "r²SCAN puts the filled d bands of Cu too high, so any transitions from them begin too low, in a true metal by some tenths of an eV.", "The lowest plasmon is taken as the first energy at which ε₁ rises through zero with an ε₂ under 2, or under 5 if that zero is sharp. The strongest peak of energy loss can lie far higher. Over 8 eV ε₁ often grazes zero, so the plasmon can be many eV wide, and another zero could have counted. Its energy hasn't been tested against measurement."], "values": {"unscreened_plasma_energy_of_free_electrons_eV": 3.89, "lowest_plasmon_eV": 16.56, "interband_onset_eV": 0.44, "reflectance_percent": {"450 nm": 35, "550 nm": 42, "633 nm": 46, "650 nm": 49}, "permittivity_at_633_nm": {"ε1": -0.31, "ε2": 12}, "dip_in_reflectance": {"wavelength_nm": 460, "reflectance_percent": 35}, "interband_ε2": {"0.5 eV": 4.5, "0.75 eV": 44, "1 eV": 44, "1.25 eV": 31, "1.5 eV": 24, "2 eV": 12, "3 eV": 14, "5 eV": 13}, "plasmonic_quality_−ε1/ε2_at_633_nm": 0.03, "colour_CIELAB": {"L*": 70, "a*": 3, "b*": 6, "C*": 7}, "sunlight_absorbed_by_an_opaque_piece_percent": 48, "daylight_through_a_10_nm_film_percent": 37, "absorption_of_a_small_sphere_in_water_um2_per_um3": {"400 to 700 nm": 15, "700 to 1350 nm": 5.5}, "mean_interband_ε2_from_800_to_2500_nm": 33}, "structure": {"cell": {"a": 6.097}, "sites": [["Hf", "4a", 0, 0, 0], ["Ni", "4c", 0.25, 0.25, 0.25], ["Cu", "4d", 0.75, 0.75, 0.75], ["Al", "4b", 0.5, 0.5, 0.5]], "relaxed_in": "r²SCAN", "starting_structure": "a calculated one from the Alexandria database"}, "ground_state": {"method": "r²SCAN", "program": "dft", "energy_above_hull_meV_per_atom": 12, "magnetic_order": "none"}, "notes_on_the_results": {"notes": ["The mean ε₁ first rises through zero at 0.51 eV, but with an ε₂ of 16 that is too damped to count as a plasmon. The lowest zero that is sharp, or has little loss, is the plasmon at 16.56 eV.", "Up to 8 eV, the mean ε₂ of the transitions between bands has local peaks of 50 at 0.9 eV and 17 at 4.0 eV. It first reaches 1 at 0.44 eV. A clear window, in which it stays under 1 just above the plasmon, is looked for only where the plasmon lies under 5 eV.", "Between 0.5 and 5 eV, a small sphere of it in water absorbs with its most prominent peak at 2.36 eV, where its cross-section for each volume is 18 μm² per μm³ and ε is 2.6 + 11i. By 5 eV that cross-section has risen further, to 41. The sphere's plasmon needs ε₁ near −3.5 and a small ε₂."]}, "run_times": {"this_property": ["r²SCAN single point with independent-particle optics (4 atoms, 1,024 k-points, 63 bands, k·p interpolation between the k-points): 28 s on 4 vCPUs (AMD EPYC)."]}}